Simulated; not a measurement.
{"formula": "MgRh4Zn2Ge", "space_group": "P4/mmm", "property": "electron–phonon coupling and superconductivity", "method": {"name": "Harmonic phonons and their coupling to the electrons by linear response in r²SCAN, without spin–orbit coupling, and then the isotropic Eliashberg equations, with an assumed μ* of 0.13, the conventional value (arXiv:cond-mat/9604124), which we take at the phonons' root mean square energy", "program": "dft", "known_error": "In our tests on 39 superconductors it gave 0.3 to 5.5 times the measured transition temperature, and typically 1.3 times, on 20 its λ was typically 1.5 times the value inferred from experiment, and a few metals that hardly superconduct, or don't, got transitions of up to 12 K."}, "notes": ["The mesh of phonons stands for a supercell 12 Å wide. The electrons' smearing of 0.4 eV, with which the phonons were calculated, can hide a weak charge-density wave. For the sums over the Fermi surface, the phonons and their coupling were interpolated onto a much denser mesh.", "A transition temperature of zero means that none was found down to 0.1 K."], "caution": "Some of these results are doubtful; see the notes after them.", "structure": {"cell": {"a": 4.245, "c": 6.046}, "sites": [["Mg", "1a", 0, 0, 0], ["Rh", "4i", 0, 0.5, 0.2614], ["Zn", "1b", 0, 0, 0.5], ["Zn", "1c", 0.5, 0.5, 0], ["Ge", "1d", 0.5, 0.5, 0.5]], "relaxed_in": "r²SCAN", "starting_structure": "a calculated one from the Open Quantum Materials Database"}, "values": {"electron_phonon_coupling_lambda": 0.12, "lambda_by_the_element_that_moves": {"Mg": 0.01, "Rh": 0.07, "Zn": 0.03, "Ge": 0.02}, "three_lowest_branches_share_of_lambda_percent": 28, "most_strongly_coupled_share_of_the_zone_that_gives_half_of_lambda_percent": 45, "superconducting_temperature_K": 0.0, "superconducting_temperature_at_other_mu_star_K": {"0.10": 0, "0.16": 0}, "superconducting_temperature_anisotropic_K": 0.0, "sommerfeld_coefficient_with_phonon_enhancement_mJ_per_K2_per_mol_of_formula_units": 6.0, "states_of_both_spins_at_fermi_level_per_eV_per_atom": 0.28, "plasma_energy_eV": 5.7, "root_mean_square_fermi_speed_1e6_m_per_s": 0.77, "coupling_weighted_logarithmic_mean_phonon_energy_meV": 17, "coupling_weighted_root_mean_square_phonon_energy_meV": 20, "lambda_times_mean_square_phonon_energy_meV2": 45, "phonon_energy_below_which_half_of_lambda_lies_meV": 17, "highest_phonon_energy_meV": 41}, "ground_state": {"method": "r²SCAN", "program": "dft", "energy_above_hull_meV_per_atom": 1, "magnetic_order": "none"}, "notes_on_the_results": {"notes": ["With an eighth of the points on the mesh for the Fermi surface, λ comes out within 1%. The full mesh's density of states is within 3% of the converged one. The phonons' own mesh wasn't refined. At q = (0.5, 0, 0), q = (0.5, 0, 0.5), q = (0.5, 0.5, 0) and q = (0.5, 0.5, 0.5) in the reciprocal axes of the cell that is given, where a distortion would double the primitive cell, the phonons are merely interpolated, so an instability there could be missed."]}, "run_times": {"this_property": ["r²SCAN single point, 2 runs (8 atoms): 8 s (96 k-points) and 17 s (768 k-points) on 4 vCPUs (Intel Xeon).", "r²SCAN relaxation (8 atoms, 360 k-points, 4 steps): 17 s on 4 vCPUs (Intel Xeon).", "r²SCAN DFPT electron–phonon coupling with its ground state, Boltzmann resistivity and Eliashberg equations (8 atoms, 486 k-points, 18-point q-mesh, 9,216-point fine k- and q-mesh): 11 min on 60 vCPUs (Intel Xeon).", "Together these used 11 vCPU-hours."]}}